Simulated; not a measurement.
{"formula": "LaS", "space_group": "Fm-3m", "property": "relaxed structure and ground state", "method": {"name": "HSEsol", "program": "dft", "in_general": "The crystal is relaxed with density functional theory in a plane-wave PAW code, using HSEsol, a hybrid of PBEsol with a quarter of exact exchange at short range, with spin. DFT starts from a learned potential's guess (PET-MAD or PET-OMat) where that lies near the starting structure, and from the starting structure too where the guess goes far. A few collinear magnetic orders are tried wherever a moment survives, and the relaxation keeps the starting symmetry unless such an order lowers it. All this is at 0 K, for perfectly ordered crystals, without zero-point energy, spin–orbit coupling, a Hubbard U or long-range dispersion forces. Here r²SCAN relaxes each crystal first and searches its magnetic orders. HSEsol then relaxes it again on a coarser k-mesh, and its energy is corrected to the usual mesh by the change that r²SCAN shows between the two. In HSE06, where we tested it, that leaves an error of about 2 meV per atom in an insulator, and up to 20 in a metal. Where both functionals give a crystal no moments and a gap of over 0.15 eV, and r²SCAN shows that the coarser mesh displaces its structure, that is corrected in the same way.", "caveats": ["HSEsol keeps HSE06's screening length, which HSE06's authors chose partly by its agreement with 13 solids' measured band gaps."]}, "notes": ["HSEsol began from r²SCAN's result, and ran on a coarser k-mesh. Its energy is corrected to the usual mesh by the change that r²SCAN shows between the two, which in a metal leaves it uncertain by 5 to 20 meV per atom."], "values": {"volume_Å3_per_atom": 24.54, "density_g_per_cm3": 5.78, "formation_energy_eV_per_atom": -2.416, "band_gap_eV": 0.0, "magnetic_order": "none"}, "structure": {"cell": {"a": 5.812}, "sites": [["La", "4a", 0, 0, 0], ["S", "4b", 0.5, 0.5, 0.5]], "relaxed_in": "HSEsol", "starting_structure": "a measured one from the Crystallography Open Database", "before_relaxation": {"space_group": "Fm-3m", "cell": {"a": 5.854}, "sites": [["La", "4a", 0, 0, 0], ["S", "4b", 0.5, 0.5, 0.5]]}}, "measured": ["Measured at an unlisted temperature: a = 5.854 Å (High Temperature Science 2, 398, 1970; COD 1539531). The relaxed volume is 2.1% smaller."], "notes_on_the_results": {"notes": ["Relaxed LaS: space group Fm-3m, 2 atoms in the primitive cell, 24.54 Å³ per atom, 5.78 g/cm³", "Neighbours: La has 6 S at 2.91 Å [LaS₆ octahedron]. S has 6 La at 2.91 Å.", "Formation energy: −2.416 eV per atom, from double hcp La (space group P6_3/mmc) and orthorhombic S₈ (space group Fddd).", "Magnetism: no moments. No lower state with moments came from a search in r²SCAN. HSEsol wasn't started with opposed spins, with which it often opens a gap in a salt whose d levels are partly filled. So such a state may lie lower.", "r²SCAN had relaxed the crystal to 25.52 Å³ per atom.", "Band gap (HSEsol): none, so it is a metal."]}, "run_times": {"this_calculation": ["r²SCAN single point, 6 runs (2 atoms): from 1 s (10×10×10 k-mesh, light settings) to 9 s (10×10×10 k-mesh, spin-polarised, light settings) on 4 vCPUs (Intel Xeon), summing to 28 s.", "r²SCAN relaxation, 2 runs (2 atoms): 5 s (12×12×12 k-mesh, 4 steps) and 5 s (16×16×16 k-mesh, 2 steps) on 4 vCPUs (Intel Xeon).", "r²SCAN+U single point, 8 runs: from 2 s (2 atoms, 10×10×10 k-mesh, light settings) to 11 s (2 atoms, 10×10×10 k-mesh, spin-polarised, light settings) on 4 vCPUs (AMD EPYC), summing to 47 s.", "HSEsol relaxation (2 atoms, 1,024 k-points, 5 steps): 5.6 min on 16 vCPUs (Intel Xeon).", "Together these used 96 vCPU-minutes."]}}